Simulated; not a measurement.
{"formula": "Cd2SnO4", "space_group": "Pbam", "property": "relaxed structure and ground state", "method": {"name": "rev-vdW-DF2", "program": "VASP 6.6.1", "in_general": "The crystal is relaxed with density functional theory in VASP, a plane-wave PAW code, using rev-vdW-DF2, a nonlocal van der Waals functional, with spin. DFT starts from a learned potential's guess (PET-MAD or PET-OMat) where that lies near the starting structure, and from the starting structure too where the guess goes far. A few collinear magnetic orders are tried wherever a moment survives, and the relaxation keeps the starting symmetry unless such an order lowers it. All this is at 0 K, for perfectly ordered crystals, without zero-point energy, spin–orbit coupling or a Hubbard U. VASP gives the energies, forces and stresses, and our own optimiser moves the atoms and the cell, with the stress corrected for the finite cutoff."}, "values": {"volume_Å3_per_atom": 12.89, "density_g_per_cm3": 7.5, "formation_energy_eV_per_atom": -1.46, "band_gap_eV": 0.46, "least_direct_gap_eV": 0.48, "magnetic_order": "none"}, "structure": {"cell": {"a": 5.613, "b": 9.99, "c": 3.219}, "sites": [["Cd", "4g", 0.0602, 0.3237, 0], ["Sn", "2b", 0, 0, 0.5], ["O", "4g", 0.2364, 0.0394, 0], ["O", "4h", 0.1348, 0.8071, 0.5]], "relaxed_in": "rev-vdW-DF2", "starting_structure": "a measured one from the Crystallography Open Database", "before_relaxation": {"space_group": "Pbam", "cell": {"a": 5.546, "b": 9.888, "c": 3.193}, "sites": [["Cd", "4g", 0.058, 0.32, 0], ["Sn", "2b", 0, 0, 0.5], ["O", "4g", 0.21, 0.05, 0], ["O", "4h", 0.13, 0.81, 0.5]]}}, "measured": ["Measured at an unlisted temperature: a = 5.546 Å, b = 9.888 Å and c = 3.193 Å (Trömel, Zeitschrift für anorganische und allgemeine Chemie 371, 237, 1969; COD 1522049). The relaxed volume is 3.1% larger. In the measured cell, the relaxed fractional coordinates put every atom within 0.18 Å of its measured place."], "notes_on_the_results": {"notes": ["Relaxed Cd₂SnO₄: space group Pbam, 14 atoms in the primitive cell, 12.89 Å³ per atom, 7.50 g/cm³", "Neighbours: Cd has 6 O at 2.27 to 2.44 Å [CdO₆ trigonal prism]. Sn has 6 O (2 at 2.07 and 4 at 2.12 Å) [SnO₆ octahedron, angles 81 to 99°]. O1 has 2 Sn at 2.12 Å and 2 Cd at 2.27 and 2.44 Å. O2 has 1 Sn at 2.07 Å and 4 Cd (2 at 2.34 and 2 at 2.36 Å). The shortest Cd–Cd distance is 3.17 Å, Sn–Sn 3.22 Å and Cd–Sn 3.43 Å.", "DFT ends in this structure both from the starting structure and from a learned potential's guess.", "Formation energy: −1.460 eV per atom, from hcp Cd (space group P6_3/mmc), grey Sn (space group Fd-3m) and O₂ molecules.", "Magnetism: no moments survive from a start with parallel spins.", "Band gap (rev-vdW-DF2): 0.46 eV, indirect, from the zone-boundary point k = (0, 0, 0.5) to Γ. The least direct gap is 0.48 eV, at Γ. Here k is in the reciprocal axes of the conventional cell."]}, "run_times": {"this_calculation": ["VASP, rev-vdW-DF2 single point, 5 runs (14 atoms): from 66 s (24 k-points, spin-polarised, light settings) to 2.9 min (128 k-points) on 16 vCPUs, summing to 9.5 min.", "The learned potential PET-OMat, finite-difference Hessian to precondition DFT's relaxation, 2 runs (14 atoms): 9 to 10 s each on 4 vCPUs (AMD EPYC).", "VASP, rev-vdW-DF2 relaxation, 2 runs (14 atoms): 3.7 min (60 k-points, 3 steps) and 3.8 min (24 k-points, 7 steps) on 16 vCPUs (AMD EPYC).", "VASP, rev-vdW-DF2 single point with band energies (14 atoms, 112 k-points, bands at 175 k-points): 5.1 min on 16 vCPUs (AMD EPYC).", "Together these used 5.9 vCPU-hours."]}}